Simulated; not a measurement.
{"formula": "Ti4Cu3Ga", "space_group": "R-3m", "property": "magnetic moments under pressure", "method": {"name": "r²SCAN, from cells of slightly less and more volume with the shape and atoms relaxed, at 0 K", "program": "dft", "known_error": "In our tests of r²SCAN on three strongly magnetic metals, the net moment's fall with pressure was within 12% of the measured one in two of them, but three times too small in YFe₂, and in 29 crystals whose d ln m/d ln V was 1 or more, another meta-GGA found no magnetic order in half, and typically differed by a factor of two in the rest."}, "notes": ["The remaining notes are on the crystal's structure and ground state.", "r²SCAN can give a metal moments that are too large, or that the real one lacks, and can choose the wrong order."], "caution": "Some of these results are doubtful; see the notes after them.", "structure": {"cell": {"a": 4.368, "c": 21.343}, "sites": [["Ti", "6c", 0, 0, 0.1212], ["Ti", "6c", 0, 0, 0.3714], ["Cu", "3a", 0, 0, 0], ["Cu", "6c", 0, 0, 0.2469], ["Ga", "3b", 0, 0, 0.5]], "relaxed_in": "r²SCAN", "starting_structure": "a calculated one from the Alexandria database"}, "values": {"log_moment_slope_with_log_volume": null, "hydrostatic_bulk_modulus_GPa": 130}, "ground_state": {"method": "r²SCAN", "program": "dft", "energy_above_hull_meV_per_atom": 70, "magnetic_order": "ferromagnetic", "kind_of_order_is_decided_in_this_method": false}, "notes_on_the_results": {"notes": ["With 2% less and more volume (steps of 0.02 in ln V), and the shape and atoms relaxed, in the same magnetic order, the pressure changes by +2.67 and −2.52 GPa, which is a bulk modulus of 130 GPa. Each 1% of volume changes a by 0.31% and c by 0.37%.", "The integral of the spin density's size, which is 0.40 μB per atom, changes by −8.56% when squeezed and by +5.03% when stretched. Those make no single slope, as where the spin state changes. The squeezed side alone gives a d ln m/d ln V of 4.28 and the stretched side 2.52, and neither counts as a result.", "In this method a strain lowers the structure's energy, so it is mechanically unstable, and these results are for it with its symmetry kept.", "The remaining notes are on the crystal's structure and ground state.", "The magnetic order is undecided, since the lowest states are too close to rank with confidence."]}, "run_times": {"this_property": ["r²SCAN relaxation in a fixed cell, 5 runs (8 atoms, 864 k-points, spin-polarised): from 21 s to 61 s (both of those: 4 steps) on 16 vCPUs, summing to 2.8 min."]}}